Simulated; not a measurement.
{"material": "amorphous Hf₆₁Ta₃₉ oxide", "nominal_atomic_percent": {"Hf": 19.09, "O": 68.7, "Ta": 12.21}, "how_its_cells_were_made": "The learned potential PET-MAD-S 1.6 cooled 6 melts of about 99 atoms (starting temperature 4400 to 4500 K) at 98 to 99 K/ps, with its pressure corrected to DFT's, to 45% of their starting temperature, and then to 300 K in a few ps. VASP, in r²SCAN+rVV10 without spin, then relaxed each glass's atoms and volume at 0 K. Springs kept the hot anions from pairing. So fast a quench leaves more disorder than a real glass has, and the composition may really crystallise or unmix.", "cell": "Number 5 of 6. One cell's values scatter about the glass's.", "atoms_in_the_cell": {"Hf": 19, "O": 68, "Ta": 12}, "structure": {"method": "A learned potential's quench, last relaxed in r²SCAN+rVV10 by our DFT code.", "cubic_cell_side_angstrom": 10.859, "positions_angstrom": {"Hf": [[1.98, 8.34, 8.01], [9.34, 6.79, 8.1], [8.75, 4.7, 10.68], [0.23, 5.73, 5.6], [7.0, 2.07, 6.55], [1.2, 0.11, 6.02], [7.28, 1.73, 10.19], [6.21, 0.12, 1.66], [7.88, 7.58, 1.53], [5.58, 5.14, 2.89], [10.17, 10.18, 8.75], [7.0, 10.19, 8.34], [7.65, 6.87, 4.85], [3.78, 2.89, 0.56], [0.37, 4.1, 2.51], [2.87, 10.75, 2.44], [10.1, 1.35, 1.17], [4.02, 1.84, 4.4], [1.26, 5.16, 8.75]], "O": [[5.01, 8.74, 4.67], [2.41, 0.65, 4.37], [3.36, 1.97, 2.29], [8.73, 2.64, 7.37], [6.26, 8.35, 9.19], [9.9, 4.74, 4.24], [1.66, 5.47, 1.86], [6.59, 6.89, 3.01], [2.49, 9.32, 5.94], [4.27, 4.84, 1.32], [9.29, 6.67, 6.07], [9.72, 10.09, 2.17], [10.46, 10.27, 4.89], [9.55, 4.84, 1.66], [6.97, 3.85, 2.21], [9.69, 2.44, 2.88], [5.58, 9.51, 6.97], [5.36, 1.06, 5.67], [1.43, 3.09, 8.3], [7.65, 2.37, 4.64], [8.76, 8.7, 8.32], [6.42, 6.88, 6.49], [2.28, 6.75, 9.49], [6.13, 10.63, 10.22], [0.11, 0.92, 7.85], [4.99, 6.11, 8.77], [10.3, 5.58, 9.65], [7.39, 10.63, 3.49], [1.15, 10.65, 1.61], [6.27, 1.4, 8.35], [7.45, 6.12, 0.41], [2.98, 1.6, 10.06], [9.61, 8.04, 0.56], [2.42, 4.48, 10.39], [10.45, 10.79, 10.62], [6.13, 3.92, 6.87], [5.54, 1.91, 0.66], [4.07, 6.17, 4.39], [4.31, 7.39, 0.55], [6.54, 8.99, 1.18], [4.19, 10.24, 0.97], [4.5, 3.44, 8.97], [7.56, 0.1, 6.43], [2.76, 0.67, 7.35], [7.65, 8.89, 5.15], [0.5, 9.47, 7.24], [3.44, 2.94, 6.14], [0.75, 8.92, 9.63], [2.8, 8.9, 3.18], [1.6, 4.3, 4.33], [3.53, 7.38, 6.85], [10.59, 4.58, 7.23], [7.86, 5.56, 8.59], [8.5, 0.41, 9.09], [1.64, 7.83, 0.95], [1.5, 6.99, 4.81], [0.54, 6.88, 7.6], [9.04, 7.78, 3.38], [2.22, 5.18, 6.81], [7.94, 0.89, 1.1], [0.78, 2.67, 1.25], [3.75, 8.93, 9.07], [0.32, 2.09, 5.57], [9.18, 2.66, 10.65], [4.99, 0.24, 3.39], [4.54, 3.76, 4.03], [7.15, 4.97, 4.48], [6.94, 3.73, 10.04]], "Ta": [[3.12, 2.19, 8.32], [10.57, 2.63, 7.17], [0.3, 9.09, 0.67], [5.22, 7.68, 7.62], [9.08, 9.67, 3.86], [2.75, 6.18, 0.51], [6.08, 4.62, 8.57], [8.32, 3.66, 3.52], [3.15, 4.66, 5.27], [4.92, 8.97, 10.57], [3.14, 8.02, 4.74], [6.13, 10.19, 5.05]]}}, "density": {"method": "The volume that VASP's r²SCAN+rVV10 gave after the learned potential's quench.", "known_error": "It was 4% from the measured density (root mean square) in 45 oxide glasses and dense films.", "g_per_cm3": 8.63}, "thermal_conductivity": {"method": "Calculated by the harmonic theory of Allen and Feldman, in r²SCAN+rVV10 without spin, by our plane-wave PAW DFT code. That relaxed the cell's atoms again at its volume, to 0.003 eV/Å, and found its force constants by perturbation theory, at 500 eV and Γ. They were interpolated to 4×4×4 wavevectors, with the long-ranged forces of the Born charges. A mode's diffusivity sums its couplings to the others by the heat flux, and we gave that sum's delta function a Gaussian's standard deviation of 1.1 meV, which is four spacings of the lower half of the modes. The modes have Bose–Einstein statistics, and the structure is frozen at every temperature. Anharmonicity, the long free paths of sound waves, any electrons' heat and a film's interfaces are left out.", "known_error": "It usually reads low, and it failed its check on films. For about 55 bulk oxide glasses at room temperature, it gave a median 0.8 of the measured value, and 0.65 to 1.1 for eight in ten. About a quarter of those were measured as diffusivities, which we multiplied by our own heat capacities. For 19 oxide and nitride films the median was 0.8 too, but that range was 0.5 to 1.6, and it predicted the changes between one laboratory's films no better than assuming none. In–Zn and In–Ga–Zn oxides read 0.45 to 0.75, and no oxide of Hf or Zr could be checked. Other temperatures are nearly unchecked, and the cold values can be much lower still, as Si₃N₄'s was at 100 K.", "at_300_k_w_per_m_k": 0.751, "along_x_y_and_z_at_300_k_w_per_m_k": [0.707, 0.818, 0.729], "by_temperature_w_per_m_k": {"100 K": 0.383, "150 K": 0.516, "200 K": 0.618, "250 K": 0.695, "300 K": 0.751, "400 K": 0.825, "500 K": 0.868, "600 K": 0.894}}, "dielectric_response": {"method": "Perturbation theory in r²SCAN+rVV10 by our DFT code, on a shifted 2×2×2 mesh, with the ions' part from the harmonic modes at Γ. One soft mode can dominate that part in a cell.", "known_error": "These weren't themselves checked against measurements. In 356 oxide cells both constants were a median 2% above those of a method in VASP, whose static constant erred by about 25% against measured oxides. That one was 1.6 to 1.8 times too high for five of nine films with much La or Zr, and only 0.4 to 0.6 of the four highest measured constants, those of Nb₂O₅, SrTa₂O₆, LaLuO₃ and a bismuth borate.", "electronic_dielectric_constant": 4.31, "static_dielectric_constant": 18.2, "mean_born_charges_e": {"Hf": 5.15, "O": -2.46, "Ta": 5.77}}, "run_times": ["r²SCAN+rVV10 relaxation, perturbation theory with a field and Allen–Feldman sums in our DFT code (99 atoms): 682 s on 16 vCPUs (AMD EPYC)."]}